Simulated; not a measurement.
{"formula": "La3ZnSn3", "space_group": "C2/m", "property": "Mössbauer parameters", "of": {"nucleus": "119Sn"}, "method": {"name": "r²SCAN", "program": "dft", "known_error": "In our tests its isomer shifts missed 27 measured ones by 0.12 mm/s on average, and its splittings were typically a quarter off, and too large for tin(II)."}, "notes": ["The parameters are for atoms at rest. Velocities are for the γ ray of 23.87 keV. The splitting has the sign of eQVzz, for the excited level's tabulated quadrupole moment Q of −132 mb (Stone, IAEA, INDC(NDS)-0833, 2021). A site's number counts its element's sites in the structure's order.", "The hyperfine field rests on the calculated magnetic order, leaves out its orbital and dipolar parts, and isn't given as a value. At Sb in Pd₂MnSb it was 15% too large (Phys. Rev. C 13, OSTI 7362589).", "The isomer shift is against CaSnO₃ or SnO₂, from the density at the nucleus by a straight line that is fitted to the measured shifts of 27 sites. How well it ranks similar crystals hasn't been tested.", "Spin–orbit coupling is left out, which can move the gradients at and beside Sn. In our tests it moved some heavy elements' by next to nothing, and Bi's in Bi₂Se₃ by over half.", "The gradients are those of the magnetic state, whose order, uneven filling of the orbitals or slight distortion can give a site a gradient or an asymmetry that the structure's symmetry forbids.", "Where the asymmetry is near 1, the signs and Vzz's axis say little."], "caution": "The crystal's structure or ground state is in some doubt; see the notes after the results.", "structure": {"cell": {"a": 11.995, "b": 4.675, "c": 15.487, "beta": 108.88}, "sites": [["La", "4i", 0.0254, 0, 0.3851], ["La", "4i", 0.0998, 0, 0.9191], ["La", "4i", 0.2411, 0, 0.2303], ["Zn", "4i", 0.2751, 0, 0.6101], ["Sn", "4i", 0.3475, 0, 0.4519], ["Sn", "4i", 0.3772, 0, 0.9239], ["Sn", "4i", 0.4741, 0, 0.7662]], "relaxed_in": "r²SCAN", "starting_structure": "a calculated one from the Alexandria database"}, "values": {"sites": {"Sn1": {"isomer_shift_mm_per_s": 1.94, "quadrupole_splitting_mm_per_s": 0.81, "Vzz_1e21_V_per_m2": -8.77, "asymmetry": 0.84, "Vzz_axis": "at 71° to its shortest bond (to Zn)", "contact_hyperfine_field_T": null}, "Sn2": {"isomer_shift_mm_per_s": 1.98, "quadrupole_splitting_mm_per_s": 1.3, "Vzz_1e21_V_per_m2": -15.6, "asymmetry": 0.13, "Vzz_axis": "along b", "contact_hyperfine_field_T": null}, "Sn3": {"isomer_shift_mm_per_s": 1.92, "quadrupole_splitting_mm_per_s": 1.24, "Vzz_1e21_V_per_m2": -13.1, "asymmetry": 0.94, "Vzz_axis": "along b", "contact_hyperfine_field_T": null}}, "mean_isomer_shift_mm_per_s": 1.94}, "ground_state": {"method": "r²SCAN", "program": "dft", "energy_above_hull_meV_per_atom": 48, "magnetic_order": "ferromagnetic", "kind_of_order_is_decided_in_this_method": false}, "notes_on_the_results": {"notes": ["At Sn1 the calculation gives a contact hyperfine field of −1.7 T, counted as positive along the crystal's net spin moment.", "At Sn2 the calculation gives a contact hyperfine field of +2.1 T, counted as positive along the crystal's net spin moment.", "At Sn3 the calculation gives a contact hyperfine field of −2.6 T, counted as positive along the crystal's net spin moment.", "By Löwdin's projections, Sn1's valence shell holds 1.50 s and 3.30 p electrons, of which the p orbital along the axis of Vzz holds 1.15 electrons, and the two across it 1.07 each on average; Sn2's valence shell holds 1.38 s and 2.94 p electrons, of which the p orbital along the axis of Vzz holds 1.11 electrons, and the two across it 0.92 each on average; Sn3's valence shell holds 1.39 s and 3.10 p electrons, of which the p orbital along the axis of Vzz holds 1.11 electrons, and the two across it 1.00 each on average. These counts move charge from anions to cations, so they compare only between sites with like neighbours, and to about 0.03 electron. In our tests an imbalance of under 0.2 electron followed the gradient poorly. In a few test crystals an s electron was worth about +3.6 mm/s of shift, and a p electron −0.4.", "The remaining notes are on the crystal's structure and ground state.", "The magnetic order is undecided, since a rougher run with opposed spins, which are slight within the atomic spheres, ended near or below parallel spins and wasn't followed up. DFT often gives a metal weak moments that the real one lacks, so this one's may not be real."]}, "run_times": {"this_property": ["r²SCAN single point with electric field gradients, 2 runs (14 atoms, spin-polarised): 2.2 min (288 k-points) and 4.2 min (540 k-points) on 16 vCPUs (AMD EPYC).", "r²SCAN single point (14 atoms, 288 k-points, spin-polarised): 2.0 min on 16 vCPUs (AMD EPYC).", "Together these used 2.3 vCPU-hours."]}}